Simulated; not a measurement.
{"formula": "TiRu3P2", "space_group": "Pmc2_1", "property": "optical response and colour of a metal", "method": {"name": "r²SCAN", "program": "dft", "known_error": "In our tests on 21 metals, its reflectance near 633 nm missed the measured one by 4 percentage points in the median, but by 19 to 28 in copper, TiN and AuAl₂, and in an earlier test by 38 in VN."}, "notes": ["The spectrum is that of independent particles, without local fields or spin–orbit coupling. The free electrons' damping isn't calculated, but taken as 0.1 eV. The transitions between bands are smeared by 0.1 eV, and their lifetimes, which would smooth peaks and dips, are left out.", "A reflectance is a flat surface's at normal incidence, and the colour is that of its mirror reflection in daylight. They and ε are means over polarisations. The film is free-standing and has that mean ε, and the sunlight is AM1.5G. The sphere is far smaller than the wavelength, and a value for a range is a mean over photon energy."], "caution": "Some of these results are doubtful; see the notes after them.", "values": {"unscreened_plasma_energy_of_free_electrons_eV": null, "polarisation_of_plasmon_and_onset": "none, as they are those of the mean ε", "lowest_plasmon_eV": null, "interband_onset_eV": null, "reflectance_percent": {"450 nm": 55, "550 nm": 58, "633 nm": 59, "650 nm": 59}, "permittivity_at_633_nm": {"ε1": 9.4, "ε2": 35}, "interband_ε2": {"0.5 eV": 24, "0.75 eV": 27, "1 eV": 23, "1.25 eV": 31, "1.5 eV": 38, "2 eV": 34, "3 eV": 20, "5 eV": 11}, "colour_CIELAB": {"L*": 81, "a*": 0, "b*": 3, "C*": 3}, "sunlight_absorbed_by_an_opaque_piece_percent": 43, "daylight_through_a_10_nm_film_percent": 14, "width_of_hyperbolic_range_eV": 0.0, "absorption_of_a_small_sphere_in_water_um2_per_um3": {"400 to 700 nm": 9.5, "700 to 1350 nm": 2.2}, "mean_interband_ε2_from_800_to_2500_nm": 29}, "structure": {"cell": {"a": 3.75, "b": 6.813, "c": 6.288}, "sites": [["Ti", "2a", 0, 0.0867, 0], ["Ru", "2a", 0, 0.317, 0.377], ["Ru", "2b", 0.5, 0.1933, 0.6737], ["Ru", "2b", 0.5, 0.4044, 0.0586], ["P", "2a", 0, 0.3805, 0.7414], ["P", "2b", 0.5, 0.132, 0.291]], "relaxed_in": "r²SCAN", "starting_structure": "a guess, made by putting other elements into another crystal's structure, and relaxing or resizing it with learned potentials"}, "ground_state": {"method": "r²SCAN", "program": "dft", "energy_above_hull_meV_per_atom": 0, "magnetic_order": "none"}, "notes_on_the_results": {"notes": ["In this method it is a semimetal, whose few free carriers depend on how the Fermi level is smeared. Their plasma energy comes out about 1.4 eV (1.2 along a, 1.5 along b and 1.4 along c), which is too rough to count as a value, and the plasmon gets none either.", "Up to 8 eV, the mean ε₂ of the transitions between bands has a local peak of 40 at 1.6 eV. It is already over 1 at 0.3 eV, the lowest energy that is looked at, so no onset is given.", "At 633 nm, depending on the polarisation, it reflects 60% along a, 62% along b and 56% along c, a contrast of 6 points.", "The absorption of a small sphere of it in water has no strong, clear peak between 0.5 and 5 eV, but rises to 47 μm² per μm³ by 5 eV. The sphere's plasmon needs ε₁ near −3.5 and a small ε₂.", "From 2.18 eV to 4.71 eV, ε₁ is negative for one polarisation and positive for another, and that is the widest of several such stretches. But to count as hyperbolic it has to be larger in size than ε₂ in both, and no such range is 0.05 eV wide. Within that stretch it comes nearest at 2.88 eV, where ε is 3.6 + 17i along a, −7.6 + 24i along b and 6.9 + 21i along c."]}, "run_times": {"this_property": ["r²SCAN single point with independent-particle optics (12 atoms, 360 k-points, 180-point k-mesh for the optics, 162 bands, k·p interpolation between the k-points): 2.0 min on 4 vCPUs (AMD EPYC)."]}}